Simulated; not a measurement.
{"formula": "Bi3IrO7", "space_group": "P-1", "property": "magnetic moments under pressure", "method": {"name": "r²SCAN, from cells of slightly less and more volume with the shape and atoms relaxed, at 0 K", "program": "dft", "known_error": "In our tests of r²SCAN on three strongly magnetic metals, the net moment's fall with pressure was within 12% of the measured one in two of them, but three times too small in YFe₂, and in 29 crystals whose d ln m/d ln V was 1 or more, another meta-GGA found no magnetic order in half, and typically differed by a factor of two in the rest."}, "notes": ["The remaining notes are on the crystal's structure and ground state.", "The ground state's band edges weren't searched for again with spin–orbit coupling, so its gap with that may be too wide. The ground state's two gaps alone don't show whether spin–orbit coupling has inverted the bands.", "Without a U, r²SCAN can turn an insulating oxide or halide with moments into a metal.", "The magnetic orders were compared without spin–orbit coupling, which is strong on Ir, and can change which is lowest.", "r²SCAN can give a metal moments that are too large, or that the real one lacks, and can choose the wrong order."], "caution": "Some of these results are doubtful; see the notes after them.", "structure": {"cell": {"a": 6.477, "b": 7.038, "c": 7.475, "alpha": 74.51, "beta": 89.76, "gamma": 76.76}, "sites": [["Bi", "2i", 0.2409, 0.5589, 0.3595], ["Bi", "2i", 0.2655, 0.5009, 0.873], ["Bi", "2i", 0.4729, 0.0064, 0.2543], ["Ir", "1a", 0, 0, 0], ["Ir", "1b", 0, 0, 0.5], ["O", "2i", 0.0941, 0.923, 0.2691], ["O", "2i", 0.116, 0.7062, 0.6064], ["O", "2i", 0.1256, 0.7059, 0.0434], ["O", "2i", 0.2748, 0.0586, 0.9531], ["O", "2i", 0.2777, 0.0552, 0.5161], ["O", "2i", 0.4691, 0.3621, 0.175], ["O", "2i", 0.4762, 0.3376, 0.652]], "relaxed_in": "r²SCAN", "starting_structure": "a guess, made by putting other elements into another crystal's structure, and relaxing or resizing it with learned potentials"}, "values": {"log_moment_slope_with_log_volume": 1.93, "hydrostatic_bulk_modulus_GPa": 80.7}, "ground_state": {"method": "r²SCAN", "program": "dft", "energy_above_hull_meV_per_atom": 0, "magnetic_order": "antiferromagnetic"}, "notes_on_the_results": {"notes": ["With 2% less and more volume (steps of 0.02 in ln V), and the shape and atoms relaxed, in the same magnetic order, the pressure changes by +1.74 and −1.49 GPa, which is a bulk modulus of 80.7 GPa. Each 1% of volume changes a by 0.30%, b by 0.57% and c by 0.16%, and the angles too.", "The integral of the spin density's size, which is 0.13 μB per atom, changes by −4.21% when squeezed and by +3.52% when stretched, so d ln m/d ln V is 1.93.", "Spin–orbit coupling may invert the bands, and these values, which leave it out, could then be far off."]}, "run_times": {"this_property": ["r²SCAN relaxation in a fixed cell, 9 runs (44 atoms, 160 k-points, spin-polarised): from 3.8 min (3 steps) to 7.4 min (6 steps) on 16 vCPUs (AMD EPYC), summing to 54 min."]}}